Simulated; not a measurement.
{"property": "core-level binding energies and their shifts (XPS)", "surface": "bare β-Si₃N₄(10-10)", "species": "Hf(NMe2)4 (tetrakis(dimethylamido)hafnium), after a reaction on the surface. It is split into C6H17HfN3 (bonded to the surface's N and Si), H (bonded to the surface's N) and C2H6N (bonded to the surface's Si). Within the adsorbate 1 Hf–N and 1 C–H bonds opened. Within the slab 3 Si–N bonds opened.", "structure_from": "r²SCAN+rVV10 in our DFT code relaxed it, after a search with a learned potential. That search was for the whole adsorbate and met this product on the way, so other products may lie lower, and the barrier to it wasn't calculated. In that functional it lies at -7.91 eV from the clean slab and the free adsorbate.", "slab": "The slab was cut from the bulk crystal, with six planes of Si. Its lowest layers are held at the bulk's places, and their cut bonds are capped with H. Its top was annealed with the learned potential PET-MAD-S 1.6, and r²SCAN+rVV10 then chose among several forms. Here its cell has 36 Si, 52 N, 36 H, Hf and 8 C in all, on 1.32 nm², which makes 0.76 of the added species per nm². This is the cleaved face, on which half of the threefold Si atoms have sunk towards a fourth N. It has states in the gap.", "definition": "A binding energy is the energy that takes one electron out of that atom's core shell, with the other electrons relaxed and the nuclei held, as in the main line of an X-ray photoelectron spectrum (XPS). It counts from the clean face's vacuum level, with the substrate's own lines held where they are on the clean face, as spectra are aligned in practice. A measured spectrum counts from the sample's Fermi level, and so lies several eV lower, so it's the distances between the lines here, the substrate's included, that compare with one. A shift is this line less the other, so that a positive one is a higher binding energy. Its initial-state part is the change in the depth of the shell's Kohn–Sham level without a hole, and its final-state part is the rest, which is negative where the hole is better screened. Satellites, multiplets and vibrations are left out.", "method": "Plane-wave PAW DFT in VASP 6.6.1, in r²SCAN, HSE06 and PBEsol, all on that one structure, with a cutoff of 450 eV, real-space projectors, Gaussian smearing of 0.05 eV, the Γ point, and the Coulomb kernel cut off across the vacuum. The PAW files are Si_GW, N_GW, H, Hf_sv_GW and C. Each energy is the difference of two self-consistent total energies, with and without the hole (ΔSCF). The hole is spherical and has no spin, and the rest of the core is frozen. The runs have no spin. The electron leaves the slab. Our own classical correction turns the thin slab, with a hole in every cell, into a thick solid with one hole. It treats the hole as a charge in a layered dielectric (after Komsa and Pasquarello, Phys. Rev. Lett. 110, 095505, 2013), whose permittivity is the slab's own answer to a field in r²SCAN. With a hole the bands' fillings are held, with few or no empty bands, so VASP's warnings of too few bands and of their order are expected. The energy is minimised until a step gains under 3 meV, or for at most 16 steps (twice, if those still gain over 30), in PBEsol from the ground state's orbitals, and then in each other functional from the last one's. That aims at the state which grows out of the ground state, though where the hole pulls an empty level down, electrons can drift into it. Charges are Bader's, from critic2, and count the hole's own. They're only a rough guide to a shift, since a hole makes its atom's basin swell, and the border between two atoms of one element moves easily. So a species' gain of Bader electrons overstates what the hole draws from the slab, most of all where its atom is bonded to the surface. A bond here is a distance within about 0.4 Å of the sum of two covalent radii.", "scale": "The calculation gives only differences, so each functional is made to match one measured line of each element, which no shift depends on: Hf 4f7/2 at 14.2 eV from the Fermi level in hafnium (as given by the X-Ray Data Booklet), with HSE06 made to match r²SCAN on HfCl4 gas instead; N 1s at 405.52 eV in NH3 gas (as given by Jana and Herbert, 2023); C 1s at 290.84 eV in CH4 gas (as given by Wang and Chong, 2025); Si 2p3/2 at 107.1 eV in SiH4 gas (our estimate from the 107.3 eV that Ozaki et al., 2016 give for Si 2p, which we take for the doublet's centre). ", "known_errors": "Our lab check was on OH, water and small molecules on oxides, half of them on TiO₂. r²SCAN missed 14 measured shifts between two lines of one element in one sample by 0.30 eV on average, or 11% of their mean size (HSE06 by 0.31 eV and PBEsol by 0.29 eV), and by 1.1 at most, and had the right sign in 14 of the 14 of 0.2 eV or more. It missed 4 distances between lines of unlike elements by 0.34 eV on average, or 0.16% (HSE06 by 0.26 eV and PBEsol by 0.53 eV), and by 0.5 at most. That met our own marks. It had no case like this one, with such a species on this sort of substrate, so these values' errors may be larger. A transition metal's own line in a compound is less sure: r²SCAN missed 6 measured shifts of Ti, Cr, Fe and Co between gases by 0.45 eV on average, or 18% (HSE06 by 0.30 eV). The scale of Hf is set in a metallic crystal, and carries over to other materials less well. On such scales r²SCAN's binding energies of gases were off from measurements by -0.1 to +0.1 eV for Sn, -1.2 to -0.3 eV for Ti, -1.1 to -0.3 eV for Cr, +0.3 to +0.4 eV for Fe and +0.2 to +0.9 eV for Co (at most 0.3%), and no other element was tested. A distance between such a line and another element's has that error too, and shifts between like compounds should be surer. On the molecules by which we chose the PAW files, r²SCAN's shifts differed on average from those of all-electron PySCF, whose whole core relaxes, by 0.04 eV for Hf (2%; 3 molecules; 0.25 eV in the final-state part alone), 0.04 eV for N (1%; 8 molecules; 0.02 eV in the final-state part alone), 0.05 eV for C (1%; 10 molecules; 0.03 eV in the final-state part alone) and 0.18 eV for Si (7%; 6 molecules; 0.11 eV in the final-state part alone). In tests on a few insulators and semiconductors, a line moved by 0.03 eV on average and 0.16 at most with the holes twice as far apart, at the same coverage (21 holes, in PBEsol); by 0.03 eV on average and 0.10 at most with a thicker slab (9 holes, in PBEsol); by 0.01 eV on average and 0.08 at most with a finer k-mesh (15 holes, in PBEsol); by 0.03 eV on average and 0.13 at most with a cutoff of 600 eV and exact projectors (9 holes, in r²SCAN). Between our thin slabs of one compound, the distance of the substrate's own lines from each other varies by up to about 0.4 eV (0.7 in SrTiO₃). No shift of a surface species from a free molecule was checked against measurements, and such a one also has the error of the face's vacuum level. The lines are for this coverage, and include the field of the species in the other cells. In three PBEsol tests outside metals, a quarter of the coverage moved a line by 0.14 to 0.37 eV, or 14 to 27% of the species' change to the vacuum level. A line also depends on its structure: bonds 0.02 Å shorter moved one molecule's Hf 4f by 0.22 eV.", "not_calculated": "The lines of 3 further sorts of atom in or beside the species.", "substrate": {"about": "Its own lines are of a hole on one atom near the clean slab's middle, which is only 2 Å under its outermost atoms, moved by their initial-state shifts to the mean of that element's atoms there.", "binding_energy_eV": {"Si 2p3/2": {"r²SCAN": 107.39, "HSE06": 107.44, "PBEsol": 107.27}, "N 1s": {"r²SCAN": 403.51, "HSE06": 403.59, "PBEsol": 403.66}}, "standard_deviation_of_those_atoms'_levels_in_r²SCAN_eV": {"Si": 0.34, "N": 0.62}, "electronic_permittivity_in_the_slab's_middle_in_r²SCAN": 3.9, "change_of_the_vacuum_level_from_the_clean_face's_in_r²SCAN_eV": -1.89}, "lines": [{"line": "Hf 4f7/2", "atom": "Hf1", "which_is": "Hf in C6H17HfN3, bonded to 3 N, and to 2 N of the surface", "atoms_like_it_with_itself": 1, "bond_lengths_ang": {"N": [1.99, 2.01, 2.54], "surface N": [2.06, 2.41]}, "height_over_the_clean_face's_outermost_heavy_atom_ang": 1.8, "doubt": "Its energy was slow to settle, probably as electrons drifted into a level that the hole pulls down. So every functional's value may include some or all of that transfer, and a measured line may be split, or lie higher. ", "binding_energy_eV": {"r²SCAN": 22.08, "HSE06": 22.12, "PBEsol": 21.74}, "shifts": [{"from": "free Hf(NMe2)4's Hf bonded to 4 N", "eV": {"r²SCAN": 1.88, "HSE06": 1.93, "PBEsol": 1.82}, "initial-state_part_in_r²SCAN_eV": 2.97, "final-state_part_in_r²SCAN_eV": -1.09}], "in_r²SCAN": {"bader_charge_without_and_with_the_hole_e": [2.32, 2.29], "species'_gain_of_bader_electrons_with_the_hole": 0.43, "correction_for_the_hole's_images_already_included_eV": 2.28}}, {"line": "N 1s", "atom": "N2", "which_is": "N in C2H6N, bonded to 2 C, and to Si of the surface", "atoms_like_it_with_itself": 1, "bond_lengths_ang": {"C": [1.46, 1.46], "surface Si": [1.72]}, "height_over_the_clean_face's_outermost_heavy_atom_ang": 2.1, "binding_energy_eV": {"r²SCAN": 404.66, "HSE06": 404.73, "PBEsol": 404.78}, "shifts": [{"from": "the substrate's own line", "eV": {"r²SCAN": 1.15, "HSE06": 1.14, "PBEsol": 1.12}, "initial-state_part_in_r²SCAN_eV": 0.72, "final-state_part_in_r²SCAN_eV": 0.43}, {"from": "free Hf(NMe2)4's N bonded to 2 C and Hf", "eV": {"r²SCAN": 1.7, "HSE06": 1.72, "PBEsol": 1.65}, "initial-state_part_in_r²SCAN_eV": 2.44, "final-state_part_in_r²SCAN_eV": -0.74}], "in_r²SCAN": {"bader_charge_without_and_with_the_hole_e": [-1.58, -1.34], "species'_gain_of_bader_electrons_with_the_hole": 0.2, "correction_for_the_hole's_images_already_included_eV": 2.28}}, {"line": "C 1s", "atom": "C3", "which_is": "C in C6H17HfN3, bonded to 2 H and N, and to N of the surface", "atoms_like_it_with_itself": 1, "bond_lengths_ang": {"H": [1.1, 1.1], "N": [1.45], "surface N": [1.46]}, "height_over_the_clean_face's_outermost_heavy_atom_ang": 1.4, "binding_energy_eV": {"r²SCAN": 292.34, "HSE06": 292.43, "PBEsol": 292.28}, "shifts": [{"from": "free Hf(NMe2)4's C bonded to 3 H and N (the mean of 8 such atoms, at 290.92 eV in r²SCAN, which lie from 290.85 to 290.98)", "eV": {"r²SCAN": 1.42, "HSE06": 1.49, "PBEsol": 1.39}, "initial-state_part_in_r²SCAN_eV": 2.94, "final-state_part_in_r²SCAN_eV": -1.52}], "in_r²SCAN": {"bader_charge_without_and_with_the_hole_e": [0.72, -0.43], "species'_gain_of_bader_electrons_with_the_hole": 0.68, "correction_for_the_hole's_images_already_included_eV": 2.2}}, {"line": "N 1s", "atom": "N4", "which_is": "N in C6H17HfN3, bonded to 2 C and Hf, and to Si of the surface", "atoms_like_it_with_itself": 1, "bond_lengths_ang": {"C": [1.48, 1.48], "Hf": [2.54], "surface Si": [1.81]}, "height_over_the_clean_face's_outermost_heavy_atom_ang": 2.2, "binding_energy_eV": {"r²SCAN": 405.78, "HSE06": 405.9, "PBEsol": 405.86}, "shifts": [{"from": "the substrate's own line", "eV": {"r²SCAN": 2.26, "HSE06": 2.31, "PBEsol": 2.2}, "initial-state_part_in_r²SCAN_eV": 2.05, "final-state_part_in_r²SCAN_eV": 0.21}, {"from": "free Hf(NMe2)4's N bonded to 2 C and Hf", "eV": {"r²SCAN": 2.82, "HSE06": 2.9, "PBEsol": 2.73}, "initial-state_part_in_r²SCAN_eV": 3.76, "final-state_part_in_r²SCAN_eV": -0.94}], "in_r²SCAN": {"bader_charge_without_and_with_the_hole_e": [-1.53, -1.34], "species'_gain_of_bader_electrons_with_the_hole": 0.23, "correction_for_the_hole's_images_already_included_eV": 2.29}}, {"line": "N 1s", "atom": "N5", "which_is": "N in C6H17HfN3, bonded to 2 C and Hf", "atoms_like_it_with_itself": 2, "bond_lengths_ang": {"C": [1.45, 1.45], "Hf": [2.01]}, "height_over_the_clean_face's_outermost_heavy_atom_ang": 2.3, "binding_energy_eV": {"r²SCAN": 403.92, "HSE06": 404.01, "PBEsol": 404.08}, "shifts": [{"from": "the substrate's own line", "eV": {"r²SCAN": 0.4, "HSE06": 0.42, "PBEsol": 0.42}, "initial-state_part_in_r²SCAN_eV": 0.43, "final-state_part_in_r²SCAN_eV": -0.03}, {"from": "free Hf(NMe2)4's N bonded to 2 C and Hf", "eV": {"r²SCAN": 0.96, "HSE06": 1.01, "PBEsol": 0.95}, "initial-state_part_in_r²SCAN_eV": 2.14, "final-state_part_in_r²SCAN_eV": -1.18}], "in_r²SCAN": {"bader_charge_without_and_with_the_hole_e": [-1.29, -1.21], "species'_gain_of_bader_electrons_with_the_hole": 0.3, "range_of_the_like_atoms'_initial-state_shifts_from_this_one_eV": [0.0, 0.27], "correction_for_the_hole's_images_already_included_eV": 2.31}}, {"line": "C 1s", "atom": "C6", "which_is": "C in C2H6N, bonded to 3 H and N", "atoms_like_it_with_itself": 2, "bond_lengths_ang": {"H": [1.09, 1.09, 1.1], "N": [1.46]}, "height_over_the_clean_face's_outermost_heavy_atom_ang": 2.7, "binding_energy_eV": {"r²SCAN": 291.55, "HSE06": 291.61, "PBEsol": 291.5}, "shifts": [{"from": "free Hf(NMe2)4's C bonded to 3 H and N (the mean of 8 such atoms, at 290.92 eV in r²SCAN, which lie from 290.85 to 290.98)", "eV": {"r²SCAN": 0.64, "HSE06": 0.67, "PBEsol": 0.61}, "initial-state_part_in_r²SCAN_eV": 1.71, "final-state_part_in_r²SCAN_eV": -1.07}], "in_r²SCAN": {"bader_charge_without_and_with_the_hole_e": [0.37, -0.79], "species'_gain_of_bader_electrons_with_the_hole": 0.17, "range_of_the_like_atoms'_initial-state_shifts_from_this_one_eV": [0.0, 0.24], "correction_for_the_hole's_images_already_included_eV": 2.33}}, {"line": "C 1s", "atom": "C7", "which_is": "C in C6H17HfN3, bonded to 3 H and N", "atoms_like_it_with_itself": 2, "bond_lengths_ang": {"H": [1.09, 1.1, 1.1], "N": [1.45]}, "height_over_the_clean_face's_outermost_heavy_atom_ang": 3.3, "binding_energy_eV": {"r²SCAN": 291.56, "HSE06": 291.61, "PBEsol": 291.51}, "shifts": [{"from": "free Hf(NMe2)4's C bonded to 3 H and N (the mean of 8 such atoms, at 290.92 eV in r²SCAN, which lie from 290.85 to 290.98)", "eV": {"r²SCAN": 0.65, "HSE06": 0.67, "PBEsol": 0.62}, "initial-state_part_in_r²SCAN_eV": 1.62, "final-state_part_in_r²SCAN_eV": -0.97}], "in_r²SCAN": {"bader_charge_without_and_with_the_hole_e": [0.37, -0.76], "species'_gain_of_bader_electrons_with_the_hole": 0.18, "range_of_the_like_atoms'_initial-state_shifts_from_this_one_eV": [0.0, 0.33], "correction_for_the_hole's_images_already_included_eV": 2.43}}, {"line": "C 1s", "atom": "C8", "which_is": "C in C6H17HfN3, bonded to 3 H and N", "atoms_like_it_with_itself": 3, "bond_lengths_ang": {"H": [1.1, 1.1, 1.1], "N": [1.45]}, "height_over_the_clean_face's_outermost_heavy_atom_ang": 4.6, "binding_energy_eV": {"r²SCAN": 292.38, "HSE06": 292.44, "PBEsol": 292.33}, "shifts": [{"from": "free Hf(NMe2)4's C bonded to 3 H and N (the mean of 8 such atoms, at 290.92 eV in r²SCAN, which lie from 290.85 to 290.98)", "eV": {"r²SCAN": 1.47, "HSE06": 1.5, "PBEsol": 1.44}, "initial-state_part_in_r²SCAN_eV": 2.46, "final-state_part_in_r²SCAN_eV": -0.99}], "in_r²SCAN": {"bader_charge_without_and_with_the_hole_e": [0.36, -0.77], "species'_gain_of_bader_electrons_with_the_hole": 0.22, "range_of_the_like_atoms'_initial-state_shifts_from_this_one_eV": [-0.15, 0.13], "correction_for_the_hole's_images_already_included_eV": 2.57}}, {"line": "N 1s", "atom": "N9", "which_is": "surface N bonded to 3 Si, and to Hf of the species", "atoms_like_it_with_itself": 1, "bond_lengths_ang": {"Si": [1.77, 1.82, 1.84], "species Hf": [2.41]}, "height_over_the_clean_face's_outermost_heavy_atom_ang": 0.2, "binding_energy_eV": {"r²SCAN": 404.54, "HSE06": 404.69, "PBEsol": 404.6}, "shifts": [{"from": "the substrate's own line", "eV": {"r²SCAN": 1.03, "HSE06": 1.11, "PBEsol": 0.94}, "initial-state_part_in_r²SCAN_eV": 1.22, "final-state_part_in_r²SCAN_eV": -0.19}], "in_r²SCAN": {"bader_charge_without_and_with_the_hole_e": [-2.27, -1.72], "correction_for_the_hole's_images_already_included_eV": 2.14}}, {"line": "Si 2p3/2", "atom": "Si10", "which_is": "surface Si bonded to 3 N, and to N of the species", "atoms_like_it_with_itself": 1, "bond_lengths_ang": {"N": [1.69, 1.71, 1.82], "species N": [1.72]}, "height_over_the_clean_face's_outermost_heavy_atom_ang": 0.4, "binding_energy_eV": {"r²SCAN": 107.93, "HSE06": 108.03, "PBEsol": 107.76}, "shifts": [{"from": "the substrate's own line", "eV": {"r²SCAN": 0.54, "HSE06": 0.59, "PBEsol": 0.49}, "initial-state_part_in_r²SCAN_eV": 0.51, "final-state_part_in_r²SCAN_eV": 0.03}], "in_r²SCAN": {"bader_charge_without_and_with_the_hole_e": [3.08, 3.02], "correction_for_the_hole's_images_already_included_eV": 2.15}}, {"line": "Si 2p3/2", "atom": "Si11", "which_is": "surface Si bonded to 3 N, and to N of the species", "atoms_like_it_with_itself": 1, "bond_lengths_ang": {"N": [1.67, 1.75, 1.77], "species N": [1.81]}, "height_over_the_clean_face's_outermost_heavy_atom_ang": 0.4, "binding_energy_eV": {"r²SCAN": 108.4, "HSE06": 108.52, "PBEsol": 108.22}, "shifts": [{"from": "the substrate's own line", "eV": {"r²SCAN": 1.01, "HSE06": 1.08, "PBEsol": 0.94}, "initial-state_part_in_r²SCAN_eV": 1.05, "final-state_part_in_r²SCAN_eV": -0.04}], "in_r²SCAN": {"bader_charge_without_and_with_the_hole_e": [3.05, 2.94], "correction_for_the_hole's_images_already_included_eV": 2.14}}, {"line": "N 1s", "atom": "N12", "which_is": "surface N bonded to H and 2 Si", "atoms_like_it_with_itself": 1, "bond_lengths_ang": {"H": [1.06], "Si": [1.69, 1.71]}, "hydrogen_bonds": ["donated to N, 1.80 Å from the H"], "height_over_the_clean_face's_outermost_heavy_atom_ang": 0.0, "binding_energy_eV": {"r²SCAN": 403.31, "HSE06": 403.38, "PBEsol": 403.41}, "shifts": [{"from": "the substrate's own line", "eV": {"r²SCAN": -0.2, "HSE06": -0.21, "PBEsol": -0.25}, "initial-state_part_in_r²SCAN_eV": -0.47, "final-state_part_in_r²SCAN_eV": 0.27}], "in_r²SCAN": {"bader_charge_without_and_with_the_hole_e": [-2.05, -1.59], "correction_for_the_hole's_images_already_included_eV": 2.07}}, {"line": "N 1s", "atom": "N13", "which_is": "surface N bonded to 2 Si, and to Hf of the species", "atoms_like_it_with_itself": 1, "bond_lengths_ang": {"Si": [1.7, 1.72], "species Hf": [2.06]}, "height_over_the_clean_face's_outermost_heavy_atom_ang": 0.0, "binding_energy_eV": {"r²SCAN": 402.62, "HSE06": 402.72, "PBEsol": 402.8}, "shifts": [{"from": "the substrate's own line", "eV": {"r²SCAN": -0.89, "HSE06": -0.87, "PBEsol": -0.86}, "initial-state_part_in_r²SCAN_eV": -0.6, "final-state_part_in_r²SCAN_eV": -0.29}], "in_r²SCAN": {"bader_charge_without_and_with_the_hole_e": [-2.09, -1.61], "correction_for_the_hole's_images_already_included_eV": 2.12}}], "agreement_of_the_functionals": {"shifts_whose_sign_they_agree_on": 16, "shifts_whose_sign_they_disagree_on": 0, "their_mean_span": "0.08 eV, or 7% of the shifts' mean size"}, "clean_face's_top_atoms'_binding_energies_in_r²SCAN_eV": ["N bonded to 2 Si, 0.0 Å deep: 400.91", "Si bonded to 3 N, 0.1 Å deep: 108.28", "N bonded to 3 Si, 0.4 Å deep: 403.96", "Si bonded to 4 N, 0.7 Å deep: 106.92", "Si bonded to 4 N, 0.6 Å deep: 108.38", "N bonded to 4 Si, 1.9 Å deep: 404.13"], "structure": {"about": "In Å, with z along the outward normal. The atoms with lines are numbered, and the rest of the species and the slab's nearest atoms follow.", "cell_ang": [[11.558, 0.0, 0.0], [-1.572, 11.451, 0.0], [0.0, 0.0, 22.0]], "atoms": ["Hf1 0.00 0.00 0.00", "N2 -3.78 -0.37 0.29", "C3 2.83 -1.08 -0.41", "N4 -0.64 -2.43 0.39", "N5 1.89 -0.46 0.51", "C6 -3.80 0.96 0.88", "C7 -0.90 2.62 1.51", "C8 -0.72 0.54 2.75", "N9 -1.51 -0.90 -1.65", "Si10 -3.27 -0.57 -1.35", "Si11 -0.96 -2.56 -1.38", "N12 -6.81 -2.72 -1.81", "N13 0.32 1.01 -1.77", "N -0.65 1.19 1.46", "H -0.03 1.00 3.48", "H -1.73 0.59 3.18", "H -0.45 -0.52 2.68", "H -1.84 2.82 2.04", "H -1.00 3.01 0.50", "H -0.09 3.14 2.04", "C 2.51 -0.32 1.81", "H 3.83 -0.72 -0.17", "H 2.89 -2.17 -0.24", "H 1.83 0.13 2.53", "H 3.40 0.32 1.75", "H 2.83 -1.29 2.22", "C -1.86 -2.73 1.18", "C 0.44 -3.24 0.98", "H -2.71 -2.21 0.77", "H -1.73 -2.40 2.21", "H -2.06 -3.81 1.17", "H 1.39 -3.03 0.52", "H 0.51 -3.01 2.04", "H 0.21 -4.31 0.89", "C -4.72 -1.26 0.96", "H -4.78 -2.23 0.46", "H -4.43 -1.42 2.01", "H -5.72 -0.81 0.96", "H -3.15 1.65 0.35", "H -4.82 1.38 0.85", "H -3.50 0.92 1.93", "H -6.13 -3.40 -1.39", "N 2.58 -0.82 -1.82", "N -2.00 -3.72 -1.99", "Si -7.68 -3.67 -2.91", "N -4.18 -1.82 -2.04", "Si -0.60 0.12 -2.88", "Si -5.81 -1.52 -2.51", "N -3.71 0.91 -2.06", "Si 1.34 2.23 -2.44", "N 0.68 -2.87 -1.92", "N -1.83 2.94 -1.79", "N -6.38 0.08 -2.08", "Si 3.52 0.46 -2.50", "N -4.77 -4.52 -1.80", "N -5.95 -1.60 -4.23", "N 0.47 -0.90 -3.80", "N -8.70 -4.81 -1.95", "Si 1.64 -1.76 -2.89", "N 2.97 1.98 -1.99", "N 1.23 2.20 -4.20", "N -6.73 -4.76 -3.82", "N 2.67 -2.81 -3.81", "N -1.69 1.00 -3.84", "N 0.77 3.86 -2.02"]}, "run_times": ["the ground state of a slab in VASP, in PBEsol and then r²SCAN and then HSE06, with its answer to a field (133 atoms): 884 s on 16 vCPUs (AMD EPYC).", "a core hole of a slab in VASP, in PBEsol and then r²SCAN and then HSE06, 13 runs (133 atoms): 463 to 1,125 s each on 16 vCPUs (AMD EPYC, Intel Xeon)."]}